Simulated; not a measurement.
{"material": "amorphous Y₄₅Ta₂₄Ti₂₂Sc₉ oxide", "nominal_atomic_percent": {"O": 64.91, "Sc": 3.16, "Ta": 8.42, "Ti": 7.72, "Y": 15.79}, "how_its_cells_were_made": "The learned potential PET-MAD-S 1.6 cooled 6 melts of about 101 atoms (starting temperature 3700 to 4400 K) at 81 to 96 K/ps, with its pressure corrected to DFT's, to 45% of their starting temperature, and then to 300 K in a few ps. VASP, in r²SCAN+rVV10 without spin, then relaxed each glass's atoms and volume at 0 K. Springs kept the hot anions from pairing. So fast a quench leaves more disorder than a real glass has, and the composition may really crystallise or unmix.", "cell": "Number 3 of 6. One cell's values scatter about the glass's.", "atoms_in_the_cell": {"O": 65, "Sc": 3, "Ta": 9, "Ti": 7, "Y": 16}, "structure": {"method": "A learned potential's quench, last relaxed in r²SCAN+rVV10 by our DFT code.", "cubic_cell_side_angstrom": 10.903, "positions_angstrom": {"O": [[4.71, 6.98, 0.35], [9.01, 8.58, 6.9], [5.86, 10.89, 0.98], [5.91, 3.57, 4.09], [2.19, 4.02, 8.6], [5.79, 10.79, 8.42], [3.27, 10.74, 1.98], [9.32, 5.89, 4.01], [3.24, 7.95, 8.35], [3.67, 6.34, 2.67], [3.09, 0.79, 8.63], [8.81, 3.14, 5.98], [6.3, 1.71, 6.4], [0.27, 7.74, 5.55], [3.71, 8.16, 5.09], [4.44, 9.32, 10.14], [3.1, 2.74, 3.64], [0.98, 10.39, 0.17], [6.86, 4.51, 7.06], [6.71, 7.7, 9.83], [10.83, 10.37, 2.49], [8.91, 3.32, 8.73], [6.21, 4.97, 1.64], [7.27, 7.71, 1.51], [9.28, 7.28, 9.46], [0.54, 10.11, 8.06], [4.64, 5.65, 8.81], [8.35, 0.91, 7.83], [5.14, 8.81, 2.56], [7.43, 5.03, 9.91], [5.98, 2.48, 8.91], [1.82, 5.67, 6.66], [9.62, 0.92, 10.2], [6.05, 6.61, 3.93], [6.11, 9.32, 5.15], [3.35, 4.82, 0.25], [8.0, 0.79, 3.41], [1.19, 2.95, 5.81], [4.8, 2.54, 1.06], [1.1, 5.82, 1.0], [1.99, 2.1, 1.13], [5.85, 7.89, 7.48], [0.26, 1.95, 8.19], [7.43, 6.79, 5.85], [10.09, 8.09, 0.9], [4.4, 5.86, 5.98], [9.7, 6.0, 6.97], [1.27, 8.19, 3.14], [10.38, 3.32, 0.71], [9.25, 5.52, 0.84], [7.59, 2.69, 0.33], [8.24, 10.05, 0.86], [8.21, 9.69, 9.25], [0.94, 7.65, 9.77], [4.07, 3.22, 6.91], [0.98, 4.89, 3.66], [10.76, 4.95, 9.52], [1.97, 10.61, 4.91], [8.51, 3.49, 3.23], [10.88, 2.35, 3.24], [3.99, 0.71, 6.14], [5.02, 1.1, 3.45], [10.31, 0.58, 5.68], [2.55, 8.37, 0.8], [8.9, 8.73, 4.15]], "Sc": [[9.31, 1.82, 4.48], [10.02, 4.52, 2.5], [4.72, 2.41, 5.01]], "Ta": [[3.44, 4.93, 7.47], [5.41, 7.49, 5.58], [10.64, 6.42, 10.68], [9.24, 7.26, 5.3], [8.2, 8.46, 10.71], [4.73, 1.29, 7.85], [5.73, 6.69, 2.04], [0.78, 8.99, 1.49], [7.56, 2.82, 7.43]], "Ti": [[8.76, 3.92, 10.52], [4.78, 7.69, 9.19], [1.38, 3.19, 4.05], [2.97, 6.44, 1.04], [4.53, 9.71, 1.07], [3.57, 1.73, 2.04], [10.08, 0.58, 8.52]], "Y": [[5.48, 4.22, 10.55], [0.04, 4.12, 7.4], [7.3, 9.93, 7.05], [2.12, 6.67, 4.6], [0.07, 9.77, 4.55], [10.89, 7.86, 7.79], [3.96, 10.18, 4.27], [7.63, 6.38, 8.13], [1.64, 0.91, 6.68], [7.3, 9.7, 2.88], [1.56, 3.76, 10.66], [7.3, 0.62, 10.19], [7.47, 4.75, 4.8], [2.31, 9.61, 9.53], [6.69, 2.38, 2.43], [10.81, 1.19, 1.16]]}}, "density": {"method": "The volume that VASP's r²SCAN+rVV10 gave after the learned potential's quench.", "known_error": "It was 4% from the measured density (root mean square) in 45 oxide glasses and dense films.", "g_per_cm3": 5.84}, "thermal_conductivity": {"method": "Calculated by the harmonic theory of Allen and Feldman, in r²SCAN+rVV10 without spin, by our plane-wave PAW DFT code. That relaxed the cell's atoms again at its volume, to 0.003 eV/Å, and found its force constants by perturbation theory, at 500 eV and Γ. They were interpolated to 4×4×4 wavevectors, with the long-ranged forces of the Born charges. A mode's diffusivity sums its couplings to the others by the heat flux, and we gave that sum's delta function a Gaussian's standard deviation of 1.1 meV, which is four spacings of the lower half of the modes. The modes have Bose–Einstein statistics, and the structure is frozen at every temperature. Anharmonicity, the long free paths of sound waves, any electrons' heat and a film's interfaces are left out.", "known_error": "It usually reads low, and it failed its check on films. For about 55 bulk oxide glasses at room temperature, it gave a median 0.8 of the measured value, and 0.65 to 1.1 for eight in ten. About a quarter of those were measured as diffusivities, which we multiplied by our own heat capacities. For 19 oxide and nitride films the median was 0.8 too, but that range was 0.5 to 1.6, and it predicted the changes between one laboratory's films no better than assuming none. In–Zn and In–Ga–Zn oxides read 0.45 to 0.75, and no oxide of Hf or Zr could be checked. Other temperatures are nearly unchecked, and the cold values can be much lower still, as Si₃N₄'s was at 100 K.", "at_300_k_w_per_m_k": 0.874, "along_x_y_and_z_at_300_k_w_per_m_k": [0.912, 0.858, 0.852], "by_temperature_w_per_m_k": {"100 K": 0.44, "150 K": 0.609, "200 K": 0.728, "250 K": 0.813, "300 K": 0.874, "400 K": 0.95, "500 K": 0.993, "600 K": 1.02}}, "dielectric_response": {"method": "Perturbation theory in r²SCAN+rVV10 by our DFT code, on a shifted 2×2×2 mesh, with the ions' part from the harmonic modes at Γ. One soft mode can dominate that part in a cell.", "known_error": "These weren't themselves checked against measurements. In 356 oxide cells both constants were a median 2% above those of a method in VASP, whose static constant erred by about 25% against measured oxides. That one was 1.6 to 1.8 times too high for five of nine films with much La or Zr, and only 0.4 to 0.6 of the four highest measured constants, those of Nb₂O₅, SrTa₂O₆, LaLuO₃ and a bismuth borate.", "electronic_dielectric_constant": 4.28, "static_dielectric_constant": 19.8, "mean_born_charges_e": {"O": -2.43, "Sc": 3.8, "Ta": 5.82, "Ti": 4.4, "Y": 3.97}}, "run_times": ["r²SCAN+rVV10 relaxation, perturbation theory with a field and Allen–Feldman sums in our DFT code (100 atoms): 542 s on 16 vCPUs (AMD EPYC)."]}